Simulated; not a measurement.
{"formula": "Rb3K4LiCl8", "space_group": "C2/m", "property": "electric field gradients and quadrupole couplings", "method": {"name": "r²SCAN+rVV10", "program": "dft", "known_error": "In our tests on 74 crystals, 83 quadrupole couplings of various elements lay typically 10% from the measured ones, and within 25% four times in five, though small ones can be far off."}, "notes": ["The gradients are for atoms at rest. Vzz is the tensor's principal value of largest size. A coupling is the size of eQVzz/h, for the isotope's tabulated quadrupole moment Q (Stone, IAEA, INDC(NDS)-0833, 2021). A site's number counts its element's sites in the structure's order.", "The remaining notes are on the crystal's structure and ground state.", "The gap of a halide in r²SCAN+rVV10 is typically 25 to 35% too narrow, by our tests."], "caution": "Some of these results are doubtful; see the notes after them.", "structure": {"cell": {"a": 15.365, "b": 8.869, "c": 8.802, "beta": 124.89}, "sites": [["Rb", "2a", 0, 0, 0], ["Rb", "4e", 0.25, 0.25, 0], ["K", "2c", 0, 0, 0.5], ["K", "2d", 0, 0.5, 0.5], ["K", "4f", 0.25, 0.25, 0.5], ["Li", "2b", 0, 0.5, 0], ["Cl", "4i", 0.2475, 0, 0.7382], ["Cl", "4i", 0.255, 0, 0.2649], ["Cl", "8j", 0.0043, 0.2782, 0.2344]], "relaxed_in": "r²SCAN+rVV10", "starting_structure": "a calculated one from the Alexandria database"}, "values": {"sites": {"Rb1": {"Vzz_1e21_V_per_m2": -3.04, "asymmetry": 0.98, "isotope": "87Rb", "quadrupole_coupling_size_MHz": 9.82, "highest_NQR_line_MHz": 5.64}, "Rb2": {"Vzz_1e21_V_per_m2": 1.91, "asymmetry": 0.5, "isotope": "87Rb", "quadrupole_coupling_size_MHz": 6.15, "highest_NQR_line_MHz": 3.2}, "K1": {"Vzz_1e21_V_per_m2": -1.86, "asymmetry": 0.22, "isotope": "39K", "quadrupole_coupling_size_MHz": 2.71, "highest_NQR_line_MHz": 1.36}, "K2": {"Vzz_1e21_V_per_m2": -1.15, "asymmetry": 0.82, "isotope": "39K", "quadrupole_coupling_size_MHz": 1.68, "highest_NQR_line_MHz": 0.928}, "K3": {"Vzz_1e21_V_per_m2": -0.76, "asymmetry": 0.85, "isotope": "39K", "quadrupole_coupling_size_MHz": 1.11, "highest_NQR_line_MHz": 0.618}, "Li": {"Vzz_1e21_V_per_m2": 0.082, "asymmetry": 0.18, "isotope": "7Li", "quadrupole_coupling_size_MHz": 0.079, "highest_NQR_line_MHz": 0.04}, "Cl1": {"Vzz_1e21_V_per_m2": 2.07, "asymmetry": 0.07, "Vzz_axis": "along its bonds to K and Li", "isotope": "35Cl", "quadrupole_coupling_size_MHz": 4.08, "highest_NQR_line_MHz": 2.04}, "Cl2": {"Vzz_1e21_V_per_m2": -0.24, "asymmetry": 0.89, "Vzz_axis": "at 48° to its shortest bond (to K)", "isotope": "35Cl", "quadrupole_coupling_size_MHz": 0.482, "highest_NQR_line_MHz": 0.271}, "Cl3": {"Vzz_1e21_V_per_m2": 3.2, "asymmetry": 0.15, "Vzz_axis": "towards a neighbouring Li", "isotope": "35Cl", "quadrupole_coupling_size_MHz": 6.32, "highest_NQR_line_MHz": 3.17}}}, "ground_state": {"method": "r²SCAN+rVV10", "program": "dft", "energy_above_hull_meV_per_atom": 57, "magnetic_order": "none"}, "notes_on_the_results": {"notes": ["By Löwdin's projections, Cl1's p orbital along the axis of Vzz holds 1.93 electrons, and the two across it 1.94 each on average; Cl2's p orbital along the axis of Vzz holds 1.94 electrons, and the two across it 1.94 each on average; Cl3's p orbital along the axis of Vzz holds 1.92 electrons, and the two across it 1.94 each on average. These counts move charge from anions to cations, so they compare only between sites with like neighbours, and to about 0.03 electron. In our tests an imbalance of under 0.2 electron followed the gradient poorly.", "Where the asymmetry is near 1, Vzz's sign and axis say little."]}, "run_times": {"this_property": ["r²SCAN+rVV10 single point with electric field gradients (16 atoms, 72 k-points): 11 s on 16 vCPUs (Intel Xeon).", "r²SCAN+rVV10 single point (16 atoms, 72 k-points): 22 s on 16 vCPUs (Intel Xeon).", "Together these used 8.8 vCPU-minutes."]}}